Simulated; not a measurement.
{"step": "CH2CC* → CHCC* + H*", "face": "δ-Ni₂Si(100)", "about": "Part of a network of reactions for the thermal atomic layer deposition of Ni2Si on itself. The slab was cut from the crystal at rev-vdW-DF2's lattice (a = 5.016, b = 3.715, c = 7.040 Å), and is 6.9 Å thick, with its lowest 44% of atoms held and Ni outermost. In rev-vdW-DF2 it had the lowest surface energy, by only 1 to 3%, of 57 endings of 9 low-index faces that aren't polar, each in its smallest cell, at chemical potentials midway between those of the film's equilibria with its two neighbouring solids. In rev-vdW-DF2's tests of this slab with Cl, CO and an adatom, a finer k-mesh than the energies' moved an energy of adsorption by up to 0.007 eV (0.5%), a wider cell (where the site was the same) by 0.009 eV (0.7%), and more held layers by 0.07 eV (5.0%), where the percentages are of those energies' mean size. The film is taken to be this form of the crystal, though it may grow in another, or be amorphous.", "method": "Plane-wave PAW DFT in our DFT code. rev-vdW-DF2 made the structures and vibrations, from starts that learned potentials proposed, and r²SCAN+rVV10, optB88-vdW and RPBE are single points on those structures. optB88-vdW is close kin to rev-vdW-DF2, so their agreement shows little, and RPBE has no dispersion, so it binds large fragments too weakly. A star marks what is adsorbed. Each fragment is alone in its cell on a clean face, where a film that grows is crowded and rough. Energies are electronic, with no zero-point energy unless they say so. The slab is Ni48Si24, with its lowest 32 atoms held, in a cell of 1.05 nm² by 22.5 Å, with a dipole correction. Its k-mesh is 2×2 shifted for structures and 3×3 for energies, which are extrapolated from a Gaussian smearing of 0.2 eV. Each energy had a search for lower electronic states. rev-vdW-DF2's also tested for a magnet, and the other methods have spin only where it found one. Wavenumbers are with the slab held still, so by the reduced mass the stretch of a bond to one of its atoms is too low, by up to about half where that atom is much the lighter. Reactants and products are each at their lowest found, and apart, from runs that aren't among those timed here. Atoms count as bonded within 1.22 times the sum of their covalent radii plus 0.1 Å, and hollows of different stacking aren't told apart.", "search": "The learned potential PET-MAD began 18 scans and 40 guesses with the bonds half made, and refined the lowest, which it also tried at 24 other places. Another learned potential climbed from 32 copies of the lowest tops. DFT tried 3 of the lowest paths, and a lower one may exist. Moves between sites and conformers are taken to be faster than the step. One calculator jumped between all these structures, which is the likely cause of any warning on its trajectory's energy.", "known_errors": ["Against 15 barriers of small molecules on Ru, Rh, Ir and NiAl, derived from measurements (three are those of functionals that match molecular beams, one of them RPBE), the mean absolute error was 0.41 eV (46% of the mean size) in rev-vdW-DF2, 0.50 (55%) in r²SCAN+rVV10, 0.35 (39%) in optB88-vdW and 0.16 (18%) in RPBE. On average rev-vdW-DF2 put the 7 from the gas 0.56 eV (77%) too low, the 5 splittings on the surface 0.29 eV (31%) too low and the 3 recombinations 0.28 eV (22%) too high. In rev-vdW-DF2, 29 differences between them of over 0.2 eV (0.87 on average) were 58% off, and 86% had the right sign. So rev-vdW-DF2 missed our pass mark (0.2 eV and 25%, with differences under 50% off and 85% right in sign). RPBE met it. Trends between faces are barely tested. No measured case had a halogen, a precursor or a large ligand, or was on Mo or a silicide.", "A random 162 steps were searched again on PET-MAD alone, about three times as hard and from another seed. In rev-vdW-DF2 its top was over 0.1 eV lower (about 14% of a typical barrier) in 24, and that much higher in 11. Only 10 of the lower ones were converged saddles that lead to the products, and those were at most 0.5 eV lower.", "As a test of the program alone, VASP made r²SCAN+rVV10 single points on the same structures for 1099 steps of smaller fragments without spin. Its barriers differed from our DFT code's by a mean 0.004 eV (0.6% of their mean size), and by at most 0.03."], "outcome": "The top is a saddle that was converged on DFT's forces, with a negative curvature along its mode. DFT relaxations from its two sides gave the structures before and after it. Those could stop at 0.05 eV/Å, so either may be a shelf and no true minimum.", "top_above_the_reactants_eV": {"rev-vdW-DF2": 0.93, "r²SCAN+rVV10": 0.99, "optB88-vdW": 1.01, "RPBE": 0.92, "range": "0.09 eV, 9% of their mean size (0.08 eV without RPBE)"}, "reaction_energy_eV": {"rev-vdW-DF2": 0.4, "r²SCAN+rVV10": 0.33, "optB88-vdW": 0.48, "RPBE": 0.45, "range": "0.15 eV, 36% of their mean size (0.15 eV without RPBE)", "signs": "agree"}, "rates": {"about": "By transition-state theory, at kT/h over the highest in free energy of the top and the two sides, with no tunnelling, diffusion or count of equivalent paths. Where two fragments meet, a constant is per site, and is to be multiplied by both coverages. The adsorbate's atoms vibrate harmonically on a rigid slab, with imaginary modes and those under 50 cm⁻¹ raised to that, which understates the entropy of what is loosely bound.", "°C": [200, 300, 400], "forward": {"rev-vdW-DF2_zero_point_change_to_the_top_eV": -0.16, "rev-vdW-DF2_prefactor_over_the_top_at_300_°C_per_s": "8.8e+12", "log10_rate_constant_per_s": {"rev-vdW-DF2": [4.6, 6.2, 7.2], "r²SCAN+rVV10": [4.0, 5.6, 6.7], "optB88-vdW": [3.8, 5.4, 6.6], "RPBE": [4.7, 6.2, 7.3], "range": [0.9, 0.8, 0.7], "range_without_RPBE": [0.8, 0.8, 0.6]}}, "backward": {"rev-vdW-DF2_zero_point_change_to_the_top_eV": -0.02, "rev-vdW-DF2_prefactor_over_the_top_at_300_°C_per_s": "6.3e+12", "log10_rate_constant_per_s": {"rev-vdW-DF2": [7.3, 8.3, 9.0], "r²SCAN+rVV10": [5.9, 7.2, 8.0], "optB88-vdW": [7.3, 8.3, 9.0], "RPBE": [7.9, 8.8, 9.4], "range": [2.0, 1.6, 1.4], "range_without_RPBE": [1.4, 1.1, 1.0]}}}, "in_rev-vdW-DF2": {"apart": {"CH2CC*": "C to 2 Ni and 1 Si; C to 2 Ni; C to 1 Ni", "CHCC*": "C to 3 Ni and 1 Si; C to 1 Ni; C to 1 Ni and 1 Si", "H*": "H to 2 Ni"}, "along_the_path": {"before": {"eV_against_the_top_on_the_structures_mesh": -0.32, "parting_C3–H4_Å": 1.17, "bonded": "C to 2 Ni and 1 Si; C to 1 Ni and 1 Si; C to 2 Ni; H to 1 Ni"}, "top": {"eV_against_the_top_on_the_structures_mesh": 0.0, "parting_C3–H4_Å": 1.69, "bonded": "C to 2 Ni and 1 Si; C to 1 Ni and 1 Si; C to 2 Ni; H to 1 Ni"}, "after": {"eV_against_the_top_on_the_structures_mesh": -0.34, "parting_C3–H4_Å": 2.93, "bonded": "C to 2 Ni and 1 Si; C to 1 Ni and 1 Si; C to 2 Ni; H to 1 Ni and 1 Si"}}, "at_the_top": {"bonds_to_the_slab_Å": {"C1–Ni(s)": [1.9, 1.95], "C1–Si(s)": [2.06], "C2–Ni(s)": [2.16], "C2–Si(s)": [2.35], "C3–Ni(s)": [1.94, 2.06], "H4–Ni(s)": [1.5]}, "own_bonds_Å": {"C1–C2": 1.33, "C2–C3": 1.36, "C3–H5": 1.09}, "bader_charge_e": -1.06, "bader_charges_e": {"C1": -0.57, "C2": -0.36, "C3": -0.17, "H4": -0.06, "H5": 0.1}, "work_function_eV": {"clean": 4.95, "with_it": 4.84}, "d_band_centre_of_the_bonded_atoms_when_clean_eV": -1.48, "largest_move_of_a_slab_atom_Å": 0.5, "wavenumbers_cm-1": "698i 226 230 276 299 366 439 489 527 800 1023 1106 1633 1874 3089", "structure_Å": "C1 0.00 0.00 0.78; C2 0.97 -0.81 1.19; C3 1.64 -1.95 1.50; H4 0.73 -3.36 1.61; H5 2.21 -2.10 2.42; Si(s) 0.42 -0.78 -1.09; Ni(s) -0.11 1.42 -0.48; Ni(s) -1.77 -0.38 0.07; Ni(s) 2.58 -1.23 -0.19; Ni(s) 1.04 -3.21 0.15"}}, "run_times": ["a search for a fragment's poses with the learned potential PET-MAD (77 atoms): 309 s on 16 vCPUs (AMD EPYC).", "a search for a step's saddles with the learned potential PET-MAD (77 atoms): 415 s on 16 vCPUs (Intel Xeon).", "rev-vdW-DF2 search for a saddle and its ends in our DFT code, with the learned potential PET-MAD choosing the steps (77 atoms): 766 s on 16 vCPUs (Intel Xeon).", "rev-vdW-DF2 relaxation of a slab in our DFT code (72 atoms): 23 s on 16 vCPUs (AMD EPYC).", "rev-vdW-DF2 single point on a slab in our DFT code, with a search for lower electronic states, 3 runs (72 to 77 atoms): 21 to 801 s each on 16 vCPUs (AMD EPYC, Intel Xeon).", "r²SCAN+rVV10 single point on a slab in our DFT code, with a search for lower electronic states, 2 runs (72 to 77 atoms): 89 to 333 s each on 16 vCPUs (AMD EPYC, Intel Xeon).", "optB88-vdW single point on a slab in our DFT code, with a search for lower electronic states, 2 runs (72 to 77 atoms): 32 to 103 s each on 16 vCPUs (AMD EPYC, Intel Xeon).", "RPBE single point on a slab in our DFT code, with a search for lower electronic states, 2 runs (72 to 77 atoms): 26 to 30 s each on 16 vCPUs (AMD EPYC).", "searches for saddles and their ends with a learned potential, and not DFT (77 atoms): 13 s on one shared H100.", "rev-vdW-DF2 force constants of an adsorbate by finite differences in our DFT code (77 atoms): 1,605 s on 16 vCPUs (Intel Xeon)."]}